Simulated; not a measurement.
{"fragment": "MoF4", "formula": "MoF4", "face": "tetragonal MoSi₂(110)", "about": "Part of a network of reactions for the thermal atomic layer deposition of MoSi2 on itself. The slab was cut from the crystal at rev-vdW-DF2's lattice (a = 3.215, c = 7.867 Å), and is 6.8 Å thick, with its lowest 50% of atoms held and Mo and Si outermost. In rev-vdW-DF2 its surface energy is 8% above that of the lowest face that was tried, (112), at chemical potentials midway between those of the film's equilibria with its two neighbouring solids. In rev-vdW-DF2's tests of this slab with Cl, CO and an adatom, a finer k-mesh than the energies' moved an energy of adsorption by up to 0.005 eV (0.2%), a wider cell (where the site was the same) by 0.007 eV (0.3%), and more held layers by 0.04 eV (2.1%), where the percentages are of those energies' mean size. The film is taken to be this form of the crystal, though it may grow in another, or be amorphous.", "method": "Plane-wave PAW DFT. rev-vdW-DF2 made the structures and vibrations, from starts that learned potentials proposed, and r²SCAN+rVV10, optB88-vdW and RPBE are single points on those structures. optB88-vdW is close kin to rev-vdW-DF2, so their agreement shows little, and RPBE has no dispersion, so it binds large fragments too weakly. A star marks what is adsorbed. Each fragment is alone in its cell on a clean face, where a film that grows is crowded and rough. Energies are electronic, with no zero-point energy unless they say so. The slab is Mo28Si56, with its lowest 42 atoms held, in a cell of 1.25 nm² by 22.5 Å, with a dipole correction. Its k-mesh is 2×2 shifted for structures and 3×3 for energies, which are extrapolated from a Gaussian smearing of 0.2 eV. Each energy had a search for lower electronic states. rev-vdW-DF2's also tested for a magnet, and the other methods have spin only where it found one. Free molecules and solids were relaxed in rev-vdW-DF2 too, in cells and meshes of their own, and each method has one cutoff for them and the slab. Atoms count as bonded within 1.22 times the sum of their covalent radii plus 0.1 Å, and hollows of different stacking aren't told apart. Wavenumbers are with the slab held still, so by the reduced mass the stretch of a bond to one of its atoms is too low, by up to about half where that atom is much the lighter.", "search": "The learned potential PET-MAD relaxed 112 starts, which were made by docking it at random sites. It then tried 96 changes to the lowest. Another learned potential relaxed 144 more starts. DFT relaxed 3 of the proposed structures.", "known_errors": ["Against 9 binding energies of H, O and small molecules on Ru, Rh and Ir, derived from measurements, the mean absolute error was 0.33 eV (29% of the mean size) in rev-vdW-DF2, 0.49 (43%) in r²SCAN+rVV10, 0.33 (29%) in optB88-vdW and 0.29 (25%) in RPBE. In rev-vdW-DF2, all of them were too strong. RPBE's error is mostly that of NH₃ and two alkanes, which it binds too weakly or not at all. In rev-vdW-DF2, 7 differences between them of over 0.2 eV (0.61 on average) were 25% off, and 100% had the right sign. So rev-vdW-DF2 missed our pass mark (0.2 eV and 25%, with differences under 50% off and 85% right in sign). Trends between faces are barely tested. No measured case had a halogen, a precursor or a large ligand, or was on Mo or a compound.", "In all 26 whole reactions that were checked against tabulated enthalpies (of metal halides, carbonyls and RuO₄), all four methods put the way from the gaseous precursor to the film too far uphill, by a mean 1.6 to 1.9 eV a molecule (47% to 57% of the mean size). Their spread doesn't show this error, and how it's shared among the steps is unknown.", "A random 75 early fragments were searched again, about three times as hard and from another seed. In rev-vdW-DF2 that found a state over 0.1 eV lower (3% of a mean formation energy) in 6 of them, by at most 0.8 eV. The larger ones among them had had about 50 to 65 starts on PET-MAD, where later ones have 112."], "first_starts_that_became_something_else_on_PET-MAD": {"MoF3* + F*": 15}, "adsorption_energy_eV": {"reaction": "MoF4(g) → MoF4*", "unpaired_electrons_in_the_gas": 2, "rev-vdW-DF2": -4.05, "r²SCAN+rVV10": -4.04, "optB88-vdW": -4.06, "RPBE": -2.6, "range": "1.46 eV, 40% of their mean size (0.02 eV without RPBE)", "signs": "agree"}, "formation_energy_eV": {"reaction": "Mo(solid) + 4 HF(g) → MoF4* + 2 H2(g)", "rev-vdW-DF2": -3.68, "r²SCAN+rVV10": -4.04, "optB88-vdW": -4.09, "RPBE": -2.63, "range": "1.46 eV, 40% of their mean size (0.41 eV without RPBE)", "signs": "agree"}, "desorption": {"about": "Whole, by detailed balance with an ideal gas, assuming that every collision sticks with no barrier, on 15 sites a nm². It may react sooner. The adsorbate's atoms vibrate harmonically on a rigid slab, with imaginary modes and those under 50 cm⁻¹ raised to that, which understates the entropy of what is loosely bound.", "°C": [200, 300, 400], "rev-vdW-DF2_zero_point_change_on_adsorbing_eV": 0.05, "free_energy_of_adsorption_at_10_Pa_eV": {"rev-vdW-DF2": [-2.54, -2.24, -1.94], "r²SCAN+rVV10": [-2.53, -2.23, -1.93], "optB88-vdW": [-2.55, -2.25, -1.95], "RPBE": [-1.09, -0.79, -0.49]}, "log10_rate_constant_per_s": {"rev-vdW-DF2": [-23.2, -15.9, -10.8], "r²SCAN+rVV10": [-23.2, -15.9, -10.7], "optB88-vdW": [-23.4, -16.0, -10.9], "RPBE": [-7.8, -3.2, 0.1], "range": [15.6, 12.8, 11.0], "range_without_RPBE": [0.2, 0.1, 0.2]}}, "in_rev-vdW-DF2": {"bonded": "Mo to 2 Mo and 2 Si; F to 1 Mo (×2)", "bonds_to_the_slab_Å": {"Mo1–Si(s)": [2.5, 2.5], "Mo1–Mo(s)": [2.95, 2.96], "F3–Mo(s)": [2.21], "F4–Mo(s)": [2.21]}, "own_bonds_Å": {"Mo1–F2": 1.93, "Mo1–F3": 2.02, "Mo1–F4": 2.02, "Mo1–F5": 1.93}, "bader_charge_e": -1.1, "bader_charges_e": {"Mo1": 1.54, "F2": -0.65, "F3": -0.68, "F4": -0.68, "F5": -0.65}, "work_function_eV": {"clean": 4.45, "with_it": 4.94}, "d_band_centre_of_the_bonded_atoms_when_clean_eV": -0.11, "largest_move_of_a_slab_atom_Å": 0.17, "wavenumbers_cm-1": "70 90 91 131 139 143 194 211 234 263 306 456 477 526 568", "poses_and_their_eV_above_it_on_the_structures_mesh": [["Mo to 2 Mo and 2 Si; F to 1 Mo (×2)", 0.0], ["Mo to 2 Mo and 2 Si; F to 1 Mo (×2)", 0.29]], "structure_Å": "Mo1 0.00 0.00 1.96; F2 1.83 -0.36 2.46; F3 -0.38 -1.97 2.20; F4 0.38 1.97 2.20; F5 -1.83 0.35 2.45; Si(s) 1.37 -0.27 -0.12; Si(s) -1.37 0.26 -0.12; Mo(s) -0.42 -2.18 0.00; Mo(s) 0.42 2.17 0.00"}, "run_times": ["a search for a fragment's poses with the learned potential PET-MAD (89 atoms): 865 s on 16 vCPUs (Intel Xeon).", "relaxations with a learned potential, and not DFT (89 atoms): 11 s on one shared H100.", "rev-vdW-DF2 relaxation of a slab, 4 runs (84 to 89 atoms): 23 to 637 s each on 16 vCPUs (AMD EPYC, Intel Xeon).", "rev-vdW-DF2 single point on a slab, with a search for lower electronic states, 3 runs (84 to 89 atoms): 35 to 324 s each on 16 vCPUs (AMD EPYC, Intel Xeon).", "r²SCAN+rVV10 single point on a slab, with a search for lower electronic states, 2 runs (84 to 89 atoms): 152 to 251 s each on 16 vCPUs (AMD EPYC, Intel Xeon).", "optB88-vdW single point on a slab, with a search for lower electronic states, 2 runs (84 to 89 atoms): 38 to 63 s each on 16 vCPUs (AMD EPYC, Intel Xeon).", "RPBE single point on a slab, with a search for lower electronic states, 2 runs (84 to 89 atoms): 40 to 101 s each on 16 vCPUs (Intel Xeon).", "rev-vdW-DF2 force constants of an adsorbate by finite differences in the DFT code (89 atoms): 772 s on 16 vCPUs (AMD EPYC)."]}